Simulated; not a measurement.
{"material": "amorphous Sb₂₆Ge₁₈Se₅₆", "nominal_atomic_percent": {"Ge": 18.0, "Sb": 26.0, "Se": 56.0}, "how_its_cells_were_made": "A learned potential (a NEP) cooled 6 melts of about 100 atoms (starting temperature 1200 K) at 0.7 K/ps, under 0.3 GPa, and another, PET-MAD, annealed them. VASP, in r²SCAN+rVV10 without spin, then relaxed each glass's atoms and volume at 0 K. The melts were cooled under a load, which was chosen to bring six trial glasses near their measured densities. So fast a quench leaves more disorder than a real glass has, and the composition may really crystallise or unmix.", "cell": "Number 5 of 6. One cell's values scatter about the glass's.", "atoms_in_the_cell": {"Ge": 18, "Sb": 26, "Se": 56}, "structure": {"method": "A learned potential's quench, last relaxed in r²SCAN+rVV10 by our DFT code.", "cubic_cell_side_angstrom": 14.415, "positions_angstrom": {"Ge": [[4.69, 8.79, 3.27], [10.56, 5.57, 1.33], [0.73, 0.55, 9.76], [9.81, 0.89, 3.07], [13.83, 4.78, 11.44], [8.66, 6.54, 13.85], [12.63, 13.14, 4.32], [14.12, 2.22, 3.01], [4.39, 9.41, 6.73], [8.33, 14.23, 14.36], [13.7, 9.61, 13.52], [1.86, 5.55, 11.88], [8.19, 9.48, 7.24], [8.69, 6.08, 7.47], [10.38, 9.44, 0.12], [6.97, 3.21, 2.4], [9.73, 13.03, 11.39], [0.2, 3.84, 0.55]], "Sb": [[9.61, 12.79, 7.26], [12.79, 4.65, 3.15], [3.6, 1.73, 3.79], [13.39, 11.2, 10.05], [4.96, 6.15, 0.33], [3.48, 12.14, 2.2], [6.47, 13.77, 10.96], [0.65, 12.45, 1.76], [11.03, 5.34, 5.34], [0.58, 4.62, 6.12], [4.36, 1.03, 0.16], [3.53, 2.56, 11.18], [4.86, 5.17, 5.27], [11.7, 6.08, 10.33], [3.07, 12.45, 8.27], [0.08, 10.06, 3.22], [8.44, 3.79, 10.39], [14.05, 12.94, 12.35], [12.45, 2.51, 12.08], [14.06, 7.99, 1.19], [7.81, 14.38, 5.51], [2.57, 9.46, 10.79], [6.3, 9.16, 10.38], [3.98, 1.69, 7.27], [8.22, 8.9, 3.41], [11.96, 8.85, 7.39]], "Se": [[7.08, 7.68, 6.24], [2.16, 1.13, 1.69], [12.07, 0.38, 2.58], [13.15, 5.39, 13.69], [9.66, 4.74, 12.47], [8.78, 13.21, 3.37], [6.17, 10.5, 3.98], [4.36, 12.86, 14.29], [3.88, 5.06, 10.68], [1.94, 13.84, 11.45], [9.9, 8.29, 12.59], [1.52, 2.74, 9.52], [4.68, 10.62, 11.76], [10.81, 11.23, 10.32], [10.6, 14.31, 13.14], [11.96, 11.15, 14.12], [11.53, 7.86, 5.07], [9.69, 8.22, 8.69], [8.45, 10.29, 1.18], [12.83, 0.55, 10.27], [5.43, 1.88, 9.44], [0.86, 13.71, 7.77], [7.85, 11.88, 12.3], [13.23, 6.78, 8.27], [9.2, 5.53, 3.46], [6.83, 10.99, 8.47], [0.49, 5.95, 3.87], [3.31, 9.6, 1.51], [0.81, 2.2, 5.26], [3.73, 4.24, 3.11], [2.37, 7.73, 12.76], [12.04, 11.0, 3.52], [11.93, 13.72, 6.5], [3.34, 7.8, 4.96], [14.02, 1.67, 13.9], [5.81, 0.88, 2.36], [10.7, 3.98, 9.05], [8.71, 0.11, 9.77], [9.07, 2.13, 1.17], [4.21, 8.06, 9.14], [9.51, 10.65, 5.66], [1.21, 11.02, 13.39], [6.44, 7.23, 12.98], [2.36, 4.2, 13.79], [5.9, 2.7, 5.85], [2.2, 10.57, 6.77], [0.56, 13.35, 4.31], [11.47, 7.97, 1.76], [6.87, 1.17, 12.77], [6.37, 4.02, 0.12], [9.38, 2.04, 5.07], [4.62, 13.63, 6.53], [7.1, 5.72, 9.27], [2.98, 4.98, 7.07], [13.51, 8.87, 11.23], [6.25, 7.08, 2.6]]}}, "density": {"method": "The volume that VASP's r²SCAN+rVV10 gave after the learned potential's quench.", "known_error": "It was about 4% under the measured density in 32 chalcogenide glasses and films.", "g_per_cm3": 4.93}, "thermal_conductivity": {"method": "Calculated by the harmonic theory of Allen and Feldman, in r²SCAN+rVV10 without spin, by our plane-wave PAW DFT code. That relaxed the cell's atoms again at its volume, to 0.003 eV/Å, and found its force constants by perturbation theory, at 300 eV and Γ. They were interpolated to 4×4×4 wavevectors, with the long-ranged forces of the Born charges. A mode's diffusivity sums its couplings to the others by the heat flux, and we gave that sum's delta function a Gaussian's standard deviation of 0.36 meV, which is four spacings of the lower half of the modes. The modes have Bose–Einstein statistics, and the structure is frozen at every temperature. Anharmonicity, the long free paths of sound waves, any electrons' heat and a film's interfaces are left out.", "known_error": "It usually reads low, and it failed its check on changes. For about 35 chalcogenide glasses and films at room temperature, it gave a median of about 0.75 of the measured value, and 0.6 to 1.15 for eight in ten. Most bulk selenides read about 0.7, as did Ge₂Sb₂Te₅, the best-measured film, while one laboratory's films and two Te-rich glasses mostly read high. It followed the changes among bulk Ge–Ga–Se glasses, but among like tellurides it did worse than assuming none. Other temperatures are unchecked, and many such glasses soften or crystallise below 600 K.", "at_300_k_w_per_m_k": 0.157, "along_x_y_and_z_at_300_k_w_per_m_k": [0.158, 0.156, 0.157], "by_temperature_w_per_m_k": {"100 K": 0.142, "150 K": 0.151, "200 K": 0.154, "250 K": 0.156, "300 K": 0.157, "400 K": 0.158, "500 K": 0.159, "600 K": 0.159}}, "dielectric_response": {"method": "Perturbation theory in r²SCAN+rVV10 by our DFT code, on one shifted k-point, with the ions' part from the harmonic modes at Γ. One soft mode can dominate that part in a cell.", "known_error": "These weren't checked against measurements, and defect levels in a quenched cell's gap can inflate them. In 99 chalcogenide cells the electronic constant was a median 6% above that of a method in VASP, and the static one 9%.", "electronic_dielectric_constant": 10.1, "static_dielectric_constant": 21.5, "mean_born_charges_e": {"Ge": 2.31, "Sb": 2.45, "Se": -1.88}}, "run_times": ["r²SCAN+rVV10 relaxation, perturbation theory with a field and Allen–Feldman sums in our DFT code (100 atoms): 1,019 s on 16 vCPUs (AMD EPYC)."]}